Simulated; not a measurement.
{"formula": "KNa3Br4", "space_group": "Cmmm", "property": "electric field gradients and quadrupole couplings", "method": {"name": "r²SCAN+rVV10", "program": "dft", "known_error": "In our tests on 74 crystals, 83 quadrupole couplings of various elements lay typically 10% from the measured ones, and within 25% four times in five, though small ones can be far off."}, "notes": ["The gradients are for atoms at rest. Vzz is the tensor's principal value of largest size. A coupling is the size of eQVzz/h, for the isotope's tabulated quadrupole moment Q (Stone, IAEA, INDC(NDS)-0833, 2021). A site's number counts its element's sites in the structure's order.", "The remaining notes are on the crystal's structure and ground state.", "The gap of a halide in r²SCAN+rVV10 is typically 25 to 35% too narrow, by our tests."], "caution": "Some of these results are doubtful; see the notes after them.", "structure": {"cell": {"a": 8.62, "b": 12.148, "c": 4.278}, "sites": [["K", "2a", 0, 0, 0], ["Na", "2b", 0.5, 0, 0], ["Na", "4f", 0.25, 0.25, 0.5], ["Br", "4h", 0.2684, 0, 0.5], ["Br", "4i", 0, 0.259, 0]], "relaxed_in": "r²SCAN+rVV10", "starting_structure": "a calculated one from the Alexandria database"}, "values": {"sites": {"K": {"Vzz_1e21_V_per_m2": 0.42, "asymmetry": 0.85, "isotope": "39K", "quadrupole_coupling_size_MHz": 0.613, "highest_NQR_line_MHz": 0.341}, "Na1": {"Vzz_1e21_V_per_m2": -0.115, "asymmetry": 0.7, "isotope": "23Na", "quadrupole_coupling_size_MHz": 0.289, "highest_NQR_line_MHz": 0.156}, "Na2": {"Vzz_1e21_V_per_m2": -0.151, "asymmetry": 0.82, "isotope": "23Na", "quadrupole_coupling_size_MHz": 0.38, "highest_NQR_line_MHz": 0.21}, "Br1": {"Vzz_1e21_V_per_m2": 3.44, "asymmetry": 0.2, "Vzz_axis": "along b (towards a neighbouring Na)", "isotope": "79Br", "quadrupole_coupling_size_MHz": 25.6, "highest_NQR_line_MHz": 12.9}, "Br2": {"Vzz_1e21_V_per_m2": -3.42, "asymmetry": 0.16, "Vzz_axis": "along b (along its bonds to K and Na)", "isotope": "79Br", "quadrupole_coupling_size_MHz": 25.5, "highest_NQR_line_MHz": 12.8}}}, "ground_state": {"method": "r²SCAN+rVV10", "program": "dft", "energy_above_hull_meV_per_atom": 19, "magnetic_order": "none"}, "notes_on_the_results": {"notes": ["By Löwdin's projections, Br1's p orbital along the axis of Vzz holds 1.91 electrons, and the two across it 1.93 each on average; Br2's p orbital along the axis of Vzz holds 1.93 electrons, and the two across it 1.91 each on average. These counts move charge from anions to cations, so they compare only between sites with like neighbours, and to about 0.03 electron. In our tests an imbalance of under 0.2 electron followed the gradient poorly.", "Where the asymmetry is near 1, Vzz's sign and axis say little."]}, "run_times": {"this_property": ["r²SCAN+rVV10 single point with electric field gradients (8 atoms, 180 k-points): 11 s on 4 vCPUs (Intel Xeon).", "r²SCAN+rVV10 single point (8 atoms, 180 k-points): 12 s on 4 vCPUs (Intel Xeon).", "Together these used 92 vCPU-seconds."]}}